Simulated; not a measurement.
{"property": "adsorption energy", "adsorbate": "TiCl4", "adsorbate_name": "titanium tetrachloride", "adsorbate_formula": "Cl4Ti", "surface": "bare CoSi₂(111), ending in a Si–Co–Si trilayer", "series": ["Adsorption of compounds of Ti on bare CoSi₂(111), ending in a Si–Co–Si trilayer, changing the ligands", "Adsorption of the compounds MCl4 on bare CoSi₂(111), ending in a Si–Co–Si trilayer, changing the central atom M", "Adsorption of TiCl4 on bare silicides and aluminides, changing the compound"], "definition": "The energy of the slab with one adsorbate, less those of the relaxed clean slab and the free adsorbate, so that a negative one means binding. It has no zero-point, thermal or spin–orbit term.", "method": "Plane-wave PAW DFT, with a dipole correction and Gaussian smearing of 0.2 eV, extrapolated to none. r²SCAN+rVV10 relaxed the slabs at a cutoff of 570 eV with a shifted 3×3 mesh. rev-vdW-DF2 and vdW-DF2 each relaxed the lowest structure and its references again, with no search of its own (so a looser form may be lower in it) and with the slab scaled to its own lattice, at 510 eV (570 for vdW-DF2). The free adsorbate is in a box, at Γ with 0.01 eV of smearing. The DFT code's cutoffs are the middle of a smooth edge, and its single points have its search for lower electronic states. The slab's runs have no spin, and that with the adsorbate was tested for a magnetic state.", "slab": "The slab was cut from the bulk crystal, with 3 Si–Co–Si trilayers. The lowest is held at the bulk's places. Its cell has 54 Si and 27 Co, and one adsorbate on one side, which is 0.91 per nm².", "search": "The learned potential PET-MAD with D3 and another learned potential proposed poses from 208 starts and 48 further moves. DFT took a few steps in 12 trials, and went on to relax 5. The search was for the whole molecule, and didn't look for its reactions, whose products may lie much lower. Starts were put in contact, so a barrier may lie between the gas and a structure here.", "known_errors": "This sort of face wasn't checked against measurements. On others r²SCAN+rVV10 mostly bound small adsorbates too strongly, with mean errors of 23% for atoms, radicals and CO on bare metals, 31% for other molecules there and 41% on bare conducting compounds. Against the RPA on its own structures, on Cu, Ru, Mo and TiN, r²SCAN+rVV10 bound molecules more strongly by 0.42 eV on average (44%, in 38 cases), and atoms and radicals by 0.45 eV (12%, in 17). rev-vdW-DF2 did so by 21% and 13%. In 70 random cases, two searches that were at least as thorough as this one differed by over 0.05 eV in five (by up to 1.2 eV, or about 50%), and in a sixth only one of them found a minimum with the molecule whole. So a lower structure is missed in a few per cent or more. In 25 cases, 1.3 to 2 times the area moved the energy by 0.02 eV on average (1%), and 0.19 at most. On ten metallic faces two more held layers moved CO's and O's energies by 0.06 eV on average (2%), and by 0.13 at most.", "adsorption_energy_eV": {"r²SCAN+rVV10": -1.17, "rev-vdW-DF2": -0.93, "vdW-DF2": -0.03}, "agreement": "The 3 functionals agree on the sign. They span 1.14 eV, or 97% of r²SCAN+rVV10's value.", "lower_product_from_another_start": {"about": "So in r²SCAN+rVV10 the whole adsorbate is at best metastable. The barrier to this wasn't calculated and may be high, and other products may lie lower.", "binding": "It is split into Cl3Ti (bonded to the surface's Co and Si) and Cl (bonded to the surface's Co and Si). Within the adsorbate 1 Ti–Cl bond opened.", "energy_from_the_same_zero_eV": {"r²SCAN+rVV10": -1.55, "rev-vdW-DF2": -1.14, "vdW-DF2": 0.09}}, "in_r²SCAN+rVV10": {"geometry": {"about": "A bond here is a distance within 0.4 Å of the sum of two covalent radii, or 0.3 Å with H.", "binding": "Its Ti is bonded to 1 Co and 2 Si of the surface; 2 of its Cl are each bonded to 1 Si of the surface.", "bonds_to_the_surface": {"adsorbate Ti (which had bonds to 4 Cl) to surface Co": {"ang": [2.43], "bond_index_ICOBI": [0.65]}, "adsorbate Cl (which had bonds to 1 Ti) to surface Si": {"ang": [2.25, 2.25], "bond_index_ICOBI": [0.57, 0.57]}, "adsorbate Ti (which had bonds to 4 Cl) to surface Si": {"ang": [2.89, 2.9], "bond_index_ICOBI": [0.22, 0.22]}}, "height_of_its_lowest_Ti_over_the_outermost_Si_ang": 2.03, "its_most_changed_bonds_free_and_adsorbed_ang": {"Ti–Cl": [[2.172, 2.471], [2.172, 2.471], [2.172, 2.242], [2.172, 2.223]]}, "largest_move_in_the_slab_but_for_H_ang": {"Co": 0.24}, "shortest_distance_to_its_periodic_images_ang": 6.33}, "parts_of_the_energy_eV": {"straining_the_slab": 0.25, "straining_the_adsorbate": 2.69, "between_its_periodic_images_without_the_slab": 0.0, "joining_the_two_in_those_shapes": -4.11}, "rVV10's_term_within_the_whole_eV": -0.58, "bader_charges_e": {"net_on_the_adsorbate's_atoms": -0.69, "at_its_closest_bonds_before_and_after": {"surface Co": [-1.02, -1.12], "adsorbate Cl (which had bonds to 1 Ti)": [-0.51, -0.69], "adsorbate Ti (which had bonds to 4 Cl)": [2.03, 1.81], "surface Si": [0.41, 0.79]}}, "dipole_of_the_free_adsorbate_debye": 0.0, "work_function_clean_and_covered_eV": [5.33, 5.41], "d_band_centre_of_the_clean_site_from_the_fermi_level_eV": {"Co": -1.28}, "vibrations": {"about": "Harmonic and unscaled. The slab is fixed but for atoms bonded to the adsorbate (unless 6.5 or more times as heavy as their partner), so some modes are partly the slab's. The zero-point change is with all of it fixed. The adsorbed list has only modes with over 12% of their kinetic energy on the adsorbate, so it may lack the Si–Cl and Si–Ti stretching against the surface, in which mostly the slab's lighter atom moves. Modes against the surface are rough, and those under 100 cm⁻¹ aren't listed.", "free_per_cm": [505, 502, 502, 384, 133, 133, 133, 113, 113], "adsorbed_per_cm": [447, 384, 381, 376, 352, 248, 245, 217, 204, 185, 168, 147, 137, 127, 122], "change_of_zero_point_energy_on_adsorption_eV": 0.01}, "other_relaxed_structures": [{"binding": "Its Ti is bonded to 1 Co and 3 Si of the surface; 2 of its Cl are each bonded to 1 Si of the surface.", "closest_bonds": ["adsorbate Ti (which had bonds to 4 Cl) to surface Co, 2.41 Å", "adsorbate Cl (which had bonds to 1 Ti) to surface Si, 2.25 Å"], "energy_from_the_same_zero_eV": -1.13}, {"binding": "Its Ti is bonded to 3 Co and 3 Si of the surface; 2 of its Cl are each bonded to 1 Co of the surface; 1 of its Cl is bonded to 1 Si of the surface. Within the slab 3 Si–Si and 2 Co–Si bonds opened and 4 Si–Si and 2 Co–Si bonds formed.", "closest_bonds": ["adsorbate Ti (which had bonds to 4 Cl) to surface Si, 2.61 Å", "adsorbate Ti (which had bonds to 4 Cl) to surface Co, 2.76 Å"], "energy_from_the_same_zero_eV": -1.05}], "structure": {"about": "In Å, from the slab's nearest atom, with z along the outward normal.", "cell_ang": [[11.259, 0.0, 0.0], [-5.629, 9.75, 0.0], [0.0, 0.0, 29.0]], "adsorbate": ["Ti 0.33 -2.05 2.02", "Cl 1.72 -4.09 2.11", "Cl 2.13 -1.01 2.86", "Cl -1.32 -3.00 3.18", "Cl -0.75 0.18 2.11"], "nearest_atoms_of_the_slab": ["Si 0.00 0.00 0.00", "Si 1.94 -3.36 0.00", "Co 0.06 -2.21 -0.39", "Si -1.87 -3.32 0.09", "Co -1.89 1.01 -0.80", "Co 1.87 -5.50 -0.80", "Si 3.75 -0.07 -0.01", "Si -3.78 -0.08 -0.05", "Si -0.02 -6.58 -0.05", "Si 1.91 -1.14 -1.41"]}}, "as_the_other_functionals_relaxed_it": {"rev-vdW-DF2": {"lattice_longer_by_percent": 0.8, "bond_from_its_Ti_to_Co_ang": 2.42}, "vdW-DF2": {"lattice_longer_by_percent": 3.1, "bond_from_its_Ti_to_Co_ang": 2.51}}, "orbital_levels_from_the_vacuum_eV": {"about": "An empty level within 1.2 eV of the vacuum is left out.", "r²SCAN+rVV10": {"free_adsorbate": {"highest_filled": -8.6, "lowest_empty": -4.53}}}, "runs_below": "They are those on the slab with its adsorbate, and any that ran out of memory. The references' had like inputs, and are left out with their warnings. The first steps were stopped after six on purpose, which the DFT code can call a failure.", "run_times": ["relaxations with a learned potential, and not DFT (86 atoms): 24 s on one shared H100.", "search for poses with the learned potential PET-MAD-S 1.6.0 and D3 (86 atoms): 792 s on 16 vCPUs (Intel Xeon).", "r²SCAN+rVV10 first steps from several poses in the DFT code, 4 runs (86 atoms): 400 to 1,129 s each on 8 vCPUs (AMD EPYC).", "r²SCAN+rVV10 relaxation, 3 runs (86 atoms): 123 to 261 s each on 8 vCPUs (AMD EPYC).", "r²SCAN+rVV10 forces at displaced structures, for vibrations, in the DFT code (86 atoms): 4,611 s on 8 vCPUs (AMD EPYC).", "r²SCAN+rVV10 single point (86 atoms): 1,395 s on 16 vCPUs (Intel Xeon).", "r²SCAN+rVV10 single point, 3 runs (86 atoms): 271 to 684 s each on 8 vCPUs (AMD EPYC, Intel Xeon).", "rev-vdW-DF2 relaxation, 2 runs (86 atoms): 169 to 182 s each on 8 vCPUs (AMD EPYC).", "rev-vdW-DF2 single point, 2 runs (86 atoms): 65 to 67 s each on 8 vCPUs (AMD EPYC).", "vdW-DF2 relaxation, 2 runs (86 atoms): 282 to 621 s each on 8 vCPUs (AMD EPYC).", "vdW-DF2 single point, 2 runs (86 atoms): 79 to 88 s each on 8 vCPUs (AMD EPYC)."]}